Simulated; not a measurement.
{"formula": "OsO3F2", "space_group": "P2_1/c", "property": "refractive index and optical absorption", "method": {"name": "r²SCAN+rVV10 by independent particles, moved to HSE06's gap, without excitons, local fields, phonons or spin–orbit coupling", "program": "dft", "known_error": "In our tests on 54 crystals with direct gaps over 1.2 eV, it missed the refractive index measured below the gap by 3% on average, while Abbe numbers were about a quarter too high, and absorption near the edge was often only half the measured."}, "notes": ["Local fields would lower the index and the absorption most for light polarised perpendicular to its chains. If p, d or f levels of Os form a band edge, spin–orbit coupling mixes them, which can brighten a weak or forbidden transition, though not one that parity forbids, and can shrink the spread between polarisations.", "The onsets share the error of HSE06's gap. In our tests on 13 compounds of Ru, Rh or Os without moments, to which it gave under 2.3 eV, HSE06's gap was always wider than the measured one, by 0.35 eV on average.", "The remaining notes are on the crystal's structure and ground state.", "The gap in r²SCAN+rVV10 is typically 20 to 30% too narrow, by our tests."], "caution": "Some of these results are doubtful; see the notes after them.", "values": {"refractive_index_at_long_wavelengths": 2.17, "electronic_permittivity": 4.73, "refractive_index_at_589_nm": 2.28, "refractive_index_at_589_nm_by_polarisation": {"at 34° from a": 1.96, "at 25° from c": 2.42, "along b": 2.43}, "birefringence_at_long_wavelengths": 0.393, "birefringence_at_589_nm": 0.468, "abbe_number": 15, "onset_of_direct_absorption_at_1_per_μm_eV": 3.91, "onset_above_band_gap_eV": 0.13, "onset_of_direct_absorption_at_10_per_μm_eV": 4.13, "direct_absorption_at_589_nm_per_μm": 0, "efficiency_of_an_ideal_solar_cell_0.5_μm_thick_by_direct_absorption_percent": 0.1}, "structure": {"cell": {"a": 5.323, "b": 4.856, "c": 11.942, "beta": 98.97}, "sites": [["Os", "4e", 0.1982, 0.2219, 0.3664], ["O", "4e", 0.2453, 0.096, 0.9878], ["O", "4e", 0.3401, 0.581, 0.9044], ["O", "4e", 0.4033, 0.1305, 0.7903], ["F", "4e", 0.0481, 0.043, 0.2082], ["F", "4e", 0.1305, 0.6069, 0.1134]], "relaxed_in": "r²SCAN+rVV10", "starting_structure": "a calculated one from the Materials Project"}, "ground_state": {"method": "r²SCAN+rVV10", "program": "dft", "energy_above_hull_meV_per_atom": 0, "magnetic_order": "none"}, "notes_on_the_results": {"notes": ["Every transition is moved up by 1.02 eV, which makes the least direct gap 3.86 eV, as in HSE06. The band gap in HSE06 is 3.78 eV, and without phonons nothing is absorbed between the two.", "The transition across r²SCAN+rVV10's least direct gap, at Γ, is weak: its Kane energy 2|p|²/m is 0.11 eV, as a mean over polarisations. The first transition at that point whose mean Kane energy is 1 eV or more lies 0.48 eV higher.", "Some polarisation reaches 1 per μm at 3.87 eV, and at 3.99 eV all of them do, a spread of 0.12 eV. The first polarisation lies along b and the last at 43° from a, 90° apart.", "Up to 11 eV, the mean ε₂, smoothed, has peaks of 12 at 5.1 eV, 5.5 at 6.0 eV, 1.9 at 8.2 eV and 6.4 at 10.2 eV.", "Spin–orbit coupling, which is left out, narrows the least direct gap by 0.10 eV, and may move the onsets by as much."]}, "run_times": {"this_property": ["HSE06 single point with band energies (24 atoms, 36 k-points, bands at 7 k-points): 46 s on 16 vCPUs (AMD EPYC).", "r²SCAN+rVV10 single point with independent-particle optics, 2 runs (24 atoms, 60 k-points): 20 s (1 k-point for the optics, 57 empty bands) and 3.0 min (88 empty bands) on 16 vCPUs (AMD EPYC).", "Together these used 66 vCPU-minutes."]}}